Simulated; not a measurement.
{"formula": "CrNi2Ir", "space_group": "P4/mmm", "property": "magnetocrystalline anisotropy and orbital moments", "method": {"name": "r²SCAN with spin–orbit coupling, in the projected form, by second variation, summed by tetrahedra", "program": "dft", "known_error": "On 20 ferromagnetic metals in our tests, given their measured structures and orders, it had the measured easy direction for 16 and the anisotropy constant within a factor of two for 10, but another order can reverse its sign. r²SCAN has no unique form for spins that can tilt. On 60 random magnets with small cells, in the DFT code but with smearing, older PAW data and coarser k-meshes, the spin–orbit part in its multicollinear form, which we trust less, differed from the projected form's by a median of 21%, and had the other sign for 6. In the projected form, second variation came within 10% of self-consistent runs for 56 of the 58 of those that had both."}, "notes": ["The anisotropy field is 2K/M, the magnetic hardness is √(K/μ₀M²), and the bound on the energy product is for a coercivity as large as that field.", "With so heavy an element, second variation can be a third off a self-consistent result.", "The anisotropy is for 0 K, and includes the dipolar energy. We haven't tested the orbital moments against measurements.", "The remaining notes are on the crystal's structure and ground state.", "r²SCAN puts the magnetic metals Cr, Fe and Co too low in energy beside many of their compounds, so one that has been made can seem unstable, most of all where that element is among its competing phases.", "r²SCAN can give a metal moments that are too large, or that the real one lacks, and can choose the wrong order."], "structure": {"cell": {"a": 3.624, "c": 3.647}, "sites": [["Cr", "1a", 0, 0, 0], ["Ni", "2e", 0, 0.5, 0.5], ["Ir", "1c", 0.5, 0.5, 0]], "relaxed_in": "r²SCAN", "starting_structure": "a calculated one from the Alexandria database"}, "values": {"anisotropy_constant_MJ_per_m3": 7.01, "anisotropy_energy_meV_per_magnetic_atom": 2.1, "easy_axis": "c", "direction_is_clear_of_the_k_point_error": true, "anisotropy_field_T": 47, "magnetic_hardness_parameter": 7.9, "bound_on_the_energy_product_kJ_per_m3": 28, "spin_magnetisation_T": 0.38, "orbital_moments_μB": {"spins along c": {"Cr": 0.017, "Ni": 0.03, "Ir": 0.121}, "spins along a": {"Cr": -0.004, "Ni": 0.018, "Ir": 0.124}}}, "ground_state": {"method": "r²SCAN", "program": "dft", "energy_above_hull_meV_per_atom": 51, "magnetic_order": "ferrimagnetic"}, "notes_on_the_results": {"notes": ["Spin–orbit coupling is added to the collinear state by second variation. In r²SCAN the spin moments within atomic spheres are Cr 2.45, Ni −0.36, Ir −0.33 μB. The magnetic atoms are taken to be those of Cr.", "The easy axis is c. Spins at right angles to it, along a, cost 2.10 meV per magnetic atom more, so K = 7.01 MJ/m³, to within about 0.26 from the k-points and how they are summed.", "In meV per magnetic atom, the energy along a less that along c is made of +2.09 from spin–orbit coupling in second variation with smearing, +0.01 from removing the smearing and +0.00 from the dipolar fields between the atoms (without a sample's shape). Half the change in each element's spin–orbit energy is Cr −0.27, Ni −0.02, Ir +2.22. That splits what two elements cause together equally between them, and would add up to the first part if second order were exact.", "Orbital moments are means over a site's atoms, projected on orthogonalised (Löwdin) atomic orbitals, in second variation, and positive where parallel to the atom's spin.", "The dipolar part is summed over the spin density of the run without spin–orbit coupling. It leaves out each atom's field on itself, taking an atom to be all the points that lie nearest to it.", "In its projected form, r²SCAN sees the spin density only along the direction that is being tested, so a tilt of the spins away from that direction has no exchange field.", "The finest k-mesh has 23,328 points. The directions' energies are summed on it by tetrahedra, which have no smearing but converge more slowly with the k-mesh. The density, the spin and orbital moments and the elements' shares have a Gaussian smearing of 0.1 eV. The PAW data and the cutoff, of 627 eV, are the defaults of the DFT code."]}, "run_times": {"this_property": ["r²SCAN single point (4 atoms, 864 k-points, spin-polarised): 10 s on 4 vCPUs (Intel Xeon).", "NumPy and SciPy, dipolar sum over the spin density: 1 s on 4 vCPUs (Intel Xeon).", "r²SCAN single point with force-theorem magnetic anisotropy, continued from the converged state, 2 runs (4 atoms, 864 k-points, spin-polarised): 70 s (6,912-point k-mesh for the non-self-consistent bands) and 2.8 min (23,328-point k-mesh for the non-self-consistent bands) on 4 vCPUs (Intel Xeon).", "Together these used 17 vCPU-minutes."]}}